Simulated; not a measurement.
{"formula": "ZrO2", "space_group": "P4_2/nmc", "property": "a dopant's or impurity's charge states, levels and formation energy", "of": {"defect": "Ag on Zr's site"}, "series": ["Guests on Zr's site in ZrO2 (P4_2/nmc)", "Ag on Zr's site in different crystals"], "results": {"r²SCAN": {"method": {"name": "r²SCAN supercell at one k-point, searched from several starting structures in PBEsol, corrected for its size, and set against HSE06's band edges, with the energies of the states that are stable or nearly so from a larger supercell of 144 atoms", "program": "VASP 6.6.1 for the supercells and the alignment of the band edges, and our DFT code for the host's permittivities, gap in HSE06 and competing phases, with our own scripts for the search, the relaxations and the size correction", "known_error": "As it's run here, against 33 measured levels of 4d and 5d metals on a site (21 in Si or Ge), this method was 0.18 eV off on average, or 14% of the gap (35% at worst), and mostly too high, where guessing mid-gap is 26% off. Any that it didn't find in the gap (5) count as at its edge. That passed our mark. The tests of the method as it's run here weren't blind: the calculation, and our rules for which values count, were refined after results on those cases had been seen, though nothing was fitted to them. Formation energies were checked only for 8 interstitial 3d metals in Si, and were 0.43 eV (16%) from measured ones on average, and mostly too low.", "formation_energies": "They are VASP's, all lowered by 0.14 eV, which is our DFT code's difference from it on single points at a charge of −3, each with its own elements. That is because VASP's PAW files here are lighter."}, "values": {"host_band_gap_in_HSE06_eV": 5.71, "stable_charges": [1, -1, -2, -3], "further_charges_may_be_stable": true, "transition_levels": [{"charges": "+1/-1", "above_valence_band_eV": 1.63, "below_conduction_band_eV": 4.08}, {"charges": "-1/-2", "above_valence_band_eV": 2.0, "below_conduction_band_eV": 3.71}, {"charges": "-2/-3", "above_valence_band_eV": 2.64, "below_conduction_band_eV": 3.07}], "formation_energy_with_fermi_level_at_valence_band_top_eV": {"+1": 2.6, "0": 4.29, "-1": 5.85, "-2": 7.85, "-3": 10.49}, "growth_for_these_energies": {"favours_the_defect": "most", "chemical_potentials_from_elements_at_0_K_eV": {"Ag": 0.0, "Zr": -8.96}, "in_equilibrium_with": ["elemental Ag", "O₂ gas at 1000 K and 1 bar"]}, "unpaired_electrons": {"+1": 0, "-1": null, "-2": 1, "-3": 0}, "capture_of_a_carrier": {"charge_before": -2, "captures": "electron", "zero_phonon_line_eV": 3.07, "relaxation_energy_eV": 1.14, "mean_phonon_energy_meV": 53, "huang_rhys_factor": 21.4, "classical_barrier_to_nonradiative_capture_eV": 0.81, "emission_width_at_300_K_eV": 0.66}}, "bader_charges": {"method": "Bader's partition of r²SCAN's density in our DFT code, on VASP's structures and spins, in units of e. They are usually much smaller than formal charges.", "by_the_cell's_charge": {"+1": {"guest": 1.3, "atom_that_it_replaces": 2.7, "nearest_neighbours": [{"element": "O", "count": 4, "mean_charge": -1.03, "in_the_perfect_crystal": -1.35}]}, "−1": {"guest": 1.25, "atom_that_it_replaces": 2.7, "nearest_neighbours": [{"element": "O", "count": 4, "mean_charge": -1.19, "in_the_perfect_crystal": -1.35}]}, "−2": {"guest": 1.05, "atom_that_it_replaces": 2.7, "nearest_neighbours": [{"element": "O", "count": 6, "mean_charge": -1.3, "in_the_perfect_crystal": -1.35}]}, "−3": {"guest": 0.68, "atom_that_it_replaces": 2.7, "nearest_neighbours": [{"element": "O", "count": 8, "mean_charge": -1.34, "in_the_perfect_crystal": -1.35}]}}}, "second_code": {"method": "Our DFT code repeated the stable states in r²SCAN as single points on VASP's structures and spins, with its own PAW files and its own energies of the elements. It then searched each for a lower electronic state, with the spin free and the atoms held. The structures, the band edges, any change in a larger supercell and any hydrogen-like estimate are taken from the first calculation, so those aren't checked.", "levels_above_valence_band": {"(+1/−1)": {"VASP_eV": 1.63, "dft_eV": 1.64, "difference_as_percent_of_the_gap": 0.2}, "(−1/−2)": {"VASP_eV": 2.0, "dft_eV": 1.99, "difference_as_percent_of_the_gap": -0.1}, "(−2/−3)": {"VASP_eV": 2.64, "dft_eV": 2.58, "difference_as_percent_of_the_gap": -0.9}}, "formation_energy_from_the_elements_in_mid_gap": {"VASP_eV": 11.03, "dft_eV": 10.89, "difference_as_percent": -1.2}, "search_by_charge": {"+1": "It found no state more than 0.05 eV lower.", "−1": "It found no state more than 0.05 eV lower.", "−2": "It found no state more than 0.05 eV lower.", "−3": "It found no state more than 0.05 eV lower."}}, "g0w0": {"method": "Our DFT code ran G₀W₀ from r²SCAN, without spin–orbit coupling, on the host's own cell, with a k-mesh of 4×4×3, and on the defect's closed shells, with the supercell's 60 sites and one k-point. A closed shell's quasiparticle gives the level with the atoms held, and our own code corrects that for the cell's size, taking its charge as a point. VASP's energy of the relaxation that follows is added where an electron leaves, and subtracted where one arrives. A level that takes several electrons at once is the mean of its steps. These levels weren't converged in the cell's size or checked against measurements, and a d or f level can depend strongly on the functional from which G₀W₀ starts.", "host's_gap_eV": 6.01, "levels": {"(+1/−1)": {"r²SCAN's_level_as_percent_of_HSE06's_gap": 28, "G₀W₀'s_level_above_its_valence_band_eV": 1.45, "as_percent_of_its_gap": 24, "steps": [{"from_charge": 1, "to_charge": 0, "G₀W₀'s_level_with_the_atoms_held_eV": 3.28, "r²SCAN's_relaxation_energy_eV": 1.76, "change_in_a_larger_supercell_eV": 0.01}, {"from_charge": -1, "to_charge": 0, "G₀W₀'s_level_with_the_atoms_held_eV": 0.49, "r²SCAN's_relaxation_energy_eV": 0.83, "change_in_a_larger_supercell_eV": 0.05}]}, "(−1/−2)": {"r²SCAN's_level_as_percent_of_HSE06's_gap": 35, "G₀W₀'s_level_above_its_valence_band_eV": 1.85, "as_percent_of_its_gap": 31, "steps": [{"from_charge": -1, "to_charge": -2, "G₀W₀'s_level_with_the_atoms_held_eV": 3.2, "r²SCAN's_relaxation_energy_eV": 1.32, "change_in_a_larger_supercell_eV": -0.04}]}, "(−2/−3)": {"r²SCAN's_level_as_percent_of_HSE06's_gap": 46, "G₀W₀'s_level_above_its_valence_band_eV": 2.45, "as_percent_of_its_gap": 41, "steps": [{"from_charge": -3, "to_charge": -2, "G₀W₀'s_level_with_the_atoms_held_eV": 1.4, "r²SCAN's_relaxation_energy_eV": 0.94, "change_in_a_larger_supercell_eV": 0.11}]}}}}, "HSE06": {"method": {"name": "HSE06 supercell at one k-point, with the atoms relaxed from where r²SCAN left them after a search in PBEsol, and also from where the other hybrid did, and corrected for its size, with r²SCAN's changes of energy in a larger supercell of 144 atoms", "program": "Our DFT code, after the semilocal runs in VASP 6.6.1, with our own scripts for the search, the relaxations and the size correction", "known_error": "As it's run here, against 33 measured levels of 4d and 5d metals on a site (21 in Si or Ge), this method was 0.12 eV off on average, or 10% of the gap (32% at worst), and mostly too high, where guessing mid-gap is 26% off. Any that it didn't find in the gap (6) count as at its edge. That passed our mark. The tests of the method as it's run here weren't blind: the calculation, and our rules for which values count, were refined after results on those cases had been seen, though nothing was fitted to them."}, "values": {"host_band_gap_eV": 5.71, "stable_charges": [1, -2, -3], "further_charges_may_be_stable": true, "transition_levels": [{"charges": "+1/-2", "above_valence_band_eV": 1.78, "below_conduction_band_eV": 3.93}, {"charges": "-2/-3", "above_valence_band_eV": 2.38, "below_conduction_band_eV": 3.33}], "capture_of_a_carrier": {"charge_before": -2, "captures": "electron", "zero_phonon_line_eV": 3.33, "relaxation_energy_eV": 1.25, "mean_phonon_energy_meV": 55, "huang_rhys_factor": 22.7, "classical_barrier_to_nonradiative_capture_eV": 0.86, "emission_peak_if_radiative_eV": 2.08, "emission_width_at_300_K_eV": 0.7}}}, "DD-RSH-CAM": {"method": {"name": "DD-RSH-CAM supercell at one k-point, with the atoms relaxed from where r²SCAN left them after a search in PBEsol, and also from where the other hybrid did, and corrected for its size, with r²SCAN's changes of energy in a larger supercell of 144 atoms", "program": "Our DFT code, after the semilocal runs in VASP 6.6.1, with our own scripts for the search, the relaxations and the size correction", "known_error": "As it's run here, against 31 measured levels of 4d and 5d metals on a site (21 in Si or Ge), this method was 0.17 eV off on average, or 13% of the gap (32% at worst), and mostly too high, where guessing mid-gap is 25% off. Any that it didn't find in the gap (6) count as at its edge. That passed our mark. It gave no value for 2 more. The tests of the method as it's run here weren't blind: the calculation, and our rules for which values count, were refined after results on those cases had been seen, though nothing was fitted to them."}, "values": {"host_band_gap_eV": 6.64, "stable_charges": [1, -2, -3], "further_charges_may_be_stable": true, "transition_levels": [{"charges": "+1/-2", "above_valence_band_eV": 2.28, "below_conduction_band_eV": 4.35}, {"charges": "-2/-3", "above_valence_band_eV": 2.72, "below_conduction_band_eV": 3.92}], "capture_of_a_carrier": {"charge_before": -2, "captures": "electron", "zero_phonon_line_eV": 3.92, "relaxation_energy_eV": 1.45, "mean_phonon_energy_meV": 57, "huang_rhys_factor": 25.6, "classical_barrier_to_nonradiative_capture_eV": 1.05, "emission_peak_if_radiative_eV": 2.47, "emission_width_at_300_K_eV": 0.76}}}}, "formation_energy_from_the_elements_in_mid_gap": {"about": "The guest comes from its element at 0 K, and any atom that it replaces returns to its own, so no compound limits their chemical potentials. The Fermi level is in the middle of HSE06's gap, and each method has its own lowest charge there. The elements have r²SCAN's structures and magnetic orders in each method, but for weak moments and moves worth under 0.05 eV, and any change that r²SCAN found in a larger supercell is added in each. Unless it's noted otherwise, the r²SCAN and rev-vdW-DF2 values are VASP's, shifted by our DFT code's difference from it on single points in r²SCAN. The HSE06 value comes from the same code and supercells as its levels, with no dispersion forces. The rev-vdW-DF2 value comes from single points in VASP on r²SCAN's structures and spins, at each charge within 0.5 eV of the lowest in r²SCAN. HSE06's and rev-vdW-DF2's formation energies haven't been checked against measurements. HSE06's value rests on elemental Zr, and a hybrid is poorly suited to a metal with partly filled d bands.", "r²SCAN": {"program": "VASP, shifted towards our DFT code", "charge": -3, "energy_eV": 10.89}, "HSE06": {"program": "our DFT code", "charge": -3, "energy_eV": 10.84, "by_charge_with_fermi_level_at_valence_band_top_eV": {"+1": 11.69, "−2": 17.02, "−3": 19.4}}, "rev-vdW-DF2": {"program": "VASP, shifted towards our DFT code", "charge": -3, "energy_eV": 10.32}, "agreement": {"on_the_sign": "they agree", "spread_eV": 0.57, "spread_as_percent_of_the_mean_size": 5}}, "explaining_quantities": {"about": "These are for the first supercell, and the charges that came out stable, except those whose energy is only an estimate. Each functional relaxes from the last one's structure, and stops once it's predicted to gain under 8 meV more (16 in r²SCAN, after its first step), so distances may be a few hundredths of an Å off its own minimum, or still the last one's. One k-point can split bonds that should be equal, by as much as 6% for a soft centre in a narrow gap, and so a splitting of that size doesn't show a real distortion. A guest's move off its site may be false too. Orbitals are Kohn–Sham ones at the supercell's one k-point, which misses the band edges, and count from that functional's own valence-band top with no correction for the cell's charge, so they aren't transition levels. The nearest atoms needn't all be bonded.", "host_band_edges_on_r²SCAN's_structure_with_the_mean_potentials_aligned": {"r²SCAN": {"valence_band_top_eV": 0.0, "conduction_band_bottom_eV": 4.59}, "HSE06": {"valence_band_top_eV": -0.72, "conduction_band_bottom_eV": 4.99}}, "host_static_permittivity_in_r²SCAN_principal_values": [18.0, 76.2, 76.2], "r²SCAN": {"moments_and_shares": "within VASP's atomic spheres", "nearest_atoms_of_the_replaced_atom_Å": {"O": [2.08, 2.08, 2.08, 2.08, 2.39, 2.39, 2.39, 2.39]}, "by_charge": {"+1": {"nearest_atoms_Å": {"O": [1.94, 1.96, 2.02, 2.05, 2.51, 2.51, 2.77, 2.83]}, "guest_off_its_site_Å": 0.28, "largest_move_of_a_host_atom_Å": 1.38, "the_cell's_moment_μB": 0, "highest_filled_orbital": {"eV": 0.44, "percent_on_the_guest": 32}, "lowest_empty_orbital": {"eV": 2.03, "percent_on_the_guest": 43}}, "-1": {"is_settled": false, "no_atom_moved_in_this_functional": true, "nearest_atoms_Å": {"O": [2.01, 2.02, 2.03, 2.04, 2.47, 2.58, 2.89, 2.92]}, "guest_off_its_site_Å": 0.34, "largest_move_of_a_host_atom_Å": 0.38, "the_cell's_moment_μB": 0, "highest_filled_orbital": {"eV": 0.44, "percent_on_the_guest": 33}, "lowest_empty_orbital": {"eV": 1.8, "percent_on_the_guest": 43}}, "-2": {"no_atom_moved_in_this_functional": true, "nearest_atoms_Å": {"O": [2.15, 2.21, 2.21, 2.23, 2.35, 2.61, 2.7, 2.7]}, "guest_off_its_site_Å": 0.16, "largest_move_of_a_host_atom_Å": 0.27, "the_cell's_moment_μB": 1, "moment_on_the_guest_μB": 0.47, "highest_filled_orbital": {"eV": 0.84, "percent_on_the_guest": 40}, "lowest_empty_orbital": {"eV": 1.8, "percent_on_the_guest": 53}}, "-3": {"no_atom_moved_in_this_functional": true, "nearest_atoms_Å": {"O": [2.32, 2.32, 2.33, 2.33, 2.59, 2.59, 2.6, 2.6]}, "guest_off_its_site_Å": 0.01, "largest_move_of_a_host_atom_Å": 0.26, "the_cell's_moment_μB": 0, "highest_filled_orbital": {"eV": 1.69, "percent_on_the_guest": 70}, "lowest_empty_orbital": {"eV": 4.74, "percent_on_the_guest": 0}}}}, "HSE06": {"moments_and_shares": "Hirshfeld's and Voronoi's, in our DFT code", "nearest_atoms_of_the_replaced_atom_Å": {"O": [2.07, 2.07, 2.07, 2.07, 2.4, 2.4, 2.4, 2.4]}, "by_charge": {"+1": {"nearest_atoms_Å": {"O": [1.97, 2.0, 2.03, 2.54, 2.59, 2.79, 2.83]}, "guest_off_its_site_Å": 0.29, "largest_move_of_a_host_atom_Å": 1.42, "the_cell's_moment_μB": 0, "highest_filled_orbital": {"eV": 0.21, "percent_on_the_guest": 17}, "lowest_empty_orbital": {"eV": 3.21, "percent_on_the_guest": 39}}, "-2": {"nearest_atoms_Å": {"O": [2.14, 2.2, 2.21, 2.23, 2.37, 2.6, 2.71, 2.71]}, "guest_off_its_site_Å": 0.16, "largest_move_of_a_host_atom_Å": 0.27, "the_cell's_moment_μB": 1, "moment_on_the_guest_μB": 0.53, "highest_filled_orbital": {"eV": 0.58, "percent_on_the_guest": 28}, "lowest_empty_orbital": {"eV": 2.89, "percent_on_the_guest": 52}}, "-3": {"nearest_atoms_Å": {"O": [2.35, 2.35, 2.35, 2.35, 2.59, 2.6, 2.6, 2.6]}, "guest_off_its_site_Å": 0.0, "largest_move_of_a_host_atom_Å": 0.3, "the_cell's_moment_μB": 0, "highest_filled_orbital": {"eV": 1.34, "percent_on_the_guest": 57}, "lowest_empty_orbital": {"eV": 5.88, "percent_on_the_guest": 0}}}}, "DD-RSH-CAM": {"moments_and_shares": "Hirshfeld's and Voronoi's, in our DFT code", "nearest_atoms_of_the_replaced_atom_Å": {"O": [2.06, 2.06, 2.06, 2.06, 2.41, 2.41, 2.41, 2.41]}, "by_charge": {"+1": {"nearest_atoms_Å": {"O": [1.97, 1.99, 2.03, 2.55, 2.6, 2.79, 2.82]}, "guest_off_its_site_Å": 0.29, "largest_move_of_a_host_atom_Å": 1.4, "the_cell's_moment_μB": 0, "highest_filled_orbital": {"eV": 0.13, "percent_on_the_guest": 13}, "lowest_empty_orbital": {"eV": 4.13, "percent_on_the_guest": 40}}, "-2": {"nearest_atoms_Å": {"O": [2.13, 2.2, 2.21, 2.24, 2.4, 2.57, 2.71, 2.72]}, "guest_off_its_site_Å": 0.17, "largest_move_of_a_host_atom_Å": 0.29, "the_cell's_moment_μB": 1, "moment_on_the_guest_μB": 0.57, "highest_filled_orbital": {"eV": 0.43, "percent_on_the_guest": 22}, "lowest_empty_orbital": {"eV": 4.01, "percent_on_the_guest": 55}}, "-3": {"nearest_atoms_Å": {"O": [2.37, 2.37, 2.37, 2.37, 2.59, 2.59, 2.59, 2.59]}, "guest_off_its_site_Å": 0.0, "largest_move_of_a_host_atom_Å": 0.31, "the_cell's_moment_μB": 0, "highest_filled_orbital": {"eV": 1.07, "percent_on_the_guest": 50}, "lowest_empty_orbital": {"eV": 6.79, "percent_on_the_guest": 0}}}}}, "structure": {"host": {"relaxed_in": "r²SCAN", "relaxed_by": "our DFT code", "origin_choice": 2, "cell": {"a": 3.601, "c": 5.227}, "sites": [["Zr", "2a", 0.75, 0.25, 0.75], ["O", "4d", 0.25, 0.25, 0.0532]], "starting_structure": "a calculated one from the Materials Project"}, "defect_in_r²SCAN": {"supercell_vectors_Å": [[3.601, 7.202, -5.227], [3.601, 7.202, 5.227], [7.202, -3.601, -5.227]], "the_16_nearest_atoms_from_the_guest_by_charge_Å": {"+1": [["O", -0.09, -1.76, 0.83], ["O", 0.1, 1.87, -0.58], ["O", -1.67, -0.11, -1.14], ["O", 1.65, 0.18, 1.2], ["O", 1.94, 0.16, -1.58], ["O", -2.02, 0.11, 1.49], ["O", 0.03, -2.01, -1.9], ["O", 0.06, 1.97, -2.03], ["Zr", -1.77, -1.77, 2.35], ["Zr", 1.83, -1.71, 2.4], ["Zr", -3.52, 0.11, -0.17], ["Zr", 3.53, 0.21, -0.3], ["Zr", 0.02, -3.54, -0.28], ["O", 0.0, 1.73, 3.15], ["Zr", 1.9, 1.95, 2.4], ["Zr", -1.95, 1.86, 2.48]], "-1, not settled": [["O", -0.24, -1.9, 0.62], ["O", 1.64, -0.02, 1.18], ["O", -1.63, 0.02, -1.21], ["O", -0.12, 1.91, 0.7], ["O", 1.89, 0.0, -1.6], ["O", -2.14, 0.01, 1.43], ["O", 0.07, 2.08, -2.01], ["O", 0.01, -2.08, -2.05], ["Zr", 1.78, 1.84, 2.25], ["Zr", -1.8, -1.85, 2.28], ["Zr", -1.84, 1.82, 2.29], ["Zr", 1.9, -1.84, 2.32], ["Zr", -3.53, 0.01, -0.29], ["Zr", 3.53, -0.01, -0.43], ["O", 0.04, -1.7, 3.22], ["Zr", -0.02, -3.62, -0.44]], "-2": [["O", 0.0, -1.79, 1.19], ["O", 1.95, -0.1, -1.02], ["O", -1.96, -0.13, -1.02], ["O", 0.0, 1.74, -1.38], ["O", -0.03, 1.88, 1.41], ["O", 0.0, -2.11, -1.54], ["O", 2.02, -0.03, 1.8], ["O", -2.02, -0.02, 1.8], ["Zr", -1.82, 1.68, -2.45], ["Zr", 0.03, 3.49, 0.19], ["Zr", 1.82, 1.75, -2.46], ["Zr", 3.57, -0.09, 0.19], ["Zr", -0.01, -3.57, 0.14], ["Zr", -1.82, -1.88, -2.45], ["Zr", 1.82, -1.83, -2.49], ["Zr", -3.59, -0.03, 0.2]], "-3": [["O", -1.97, -0.01, -1.22], ["O", 1.97, 0.03, -1.23], ["O", -0.02, 1.97, 1.23], ["O", 0.02, -1.97, 1.23], ["O", -0.01, -2.0, -1.65], ["O", 2.0, 0.0, 1.65], ["O", 0.0, 2.01, -1.65], ["O", -2.01, 0.01, 1.65], ["Zr", -0.04, -3.54, -0.02], ["Zr", 3.54, -0.04, 0.03], ["Zr", -3.54, 0.04, 0.03], ["Zr", 0.04, 3.54, -0.02], ["Zr", 1.79, -1.72, -2.63], ["Zr", -1.79, 1.73, -2.63], ["Zr", 1.73, 1.79, 2.64], ["Zr", -1.73, -1.79, 2.64]]}}}, "notes": {"on all the methods": ["Charges from +1 to −3 were calculated, in a supercell of 60 atoms whose images lie 9.6 Å apart. There, at one mean-value k-point, away from Γ, VASP relaxed 91 defect structures with PBEsol, and then, with r²SCAN, the best at each charge that the defect held. A relaxation stops, often at its first step in the second functional, once it is predicted to gain under 4 meV more in the first or 8 meV in the second (16 after its first step), and that gain is counted. One that runs out of steps may have up to 50 meV left. The size correction (after Kumagai and Oba) uses a static permittivity of 18 to 76 by axis. Of the structures in PBEsol, 28 began from random distortions, at charges of +1, 0, −1, −2 and −3. Where PBEsol left other forms near the best there, the lowest few were relaxed in r²SCAN too. Next, six in PBEsol began from the best structure of a nearby charge. Last, at +1 and 0, 32 in PBEsol began with two of the host's O atoms joined, which led to a lower state at a charge of +1. That stage, with its finds carried to nearby charges, lowered the first supercell's own state by 0.29 eV at +1.", "Only the nearest neighbours are listed, so longer bonds may be left out.", "Every value leaves out spin–orbit coupling, which in r²SCAN hardly changes the host's gap.", "The host was relaxed with its symmetry kept. On a coarser k-mesh that both codes took, VASP's gap with the supercell's PAW files differs from our DFT code's in HSE06 by +0.002 eV (+0.0%), and in DD-RSH-CAM by +0.007 eV (+0.1%).", "DD-RSH-CAM's share of exact exchange comes from the electronic permittivity in r²SCAN, and wasn't made self-consistent. Fitted to the screening in the random-phase approximation on r²SCAN's bands, its inverse range is 1.49 Å⁻¹.", "The search can still miss a lower structure. In 91 settled defects of a random sample, twelve further random starting structures at each charge that they held lowered the least energy at some Fermi level by over 0.1 eV in 11, in r²SCAN's first supercell. The median of those falls was 0.4 eV (17% of the gap), and the largest 1.9 eV. Counting unstable charges too, 27 of 424 states fell by over 0.1 eV. This record's values include no such further random structures.", "At a charge of +1, the search's last stage replaced its earlier state, for a gain of under 0.5 eV. That earlier state could still be the lower in a larger supercell or a hybrid.", "To scale any error here, 0.1 eV is 1.8% of this crystal's gap in HSE06. The tests and other runs of ours that the methods' notes cite mostly used earlier builds of the programs."], "on r²SCAN": ["Aligned by the mean electrostatic potential, HSE06's valence-band top lies 0.72 eV below r²SCAN's, and its conduction-band bottom 0.40 eV above r²SCAN's, whose gap is 4.59 eV with the supercell's settings. Unless it is said below, a deep level stays put while those edges move, so its depth changes by that edge's shift.", "With r²SCAN, VASP also relaxed the states that are stable or nearly so in a larger supercell, of 144 atoms whose images lie 12.7 Å apart, and corrected them likewise. That changed their energies by −0.01 eV at +1, 0.00 eV at 0, +0.04 eV at −1, +0.01 eV at −2 and +0.11 eV at −3. The results include those changes, while the structures and the relaxation that follows a capture are the first cell's. Any other charge takes the change of the nearest one that was repeated. Counting from the valence-band top, the first cell alone gave (+1/−1) at 1.60 eV; (−1/−2) at 2.03 eV; (−2/−3) at 2.53 eV. A still larger cell might move (−2/−3) and the formation energy by up to as much again, either way.", "The level (+1/−1) takes more than one electron at once, but there the charge 0 lies 0.07 eV higher, so near that a negative U isn't shown.", "At a charge of −3, it has 8 O at 2.32 to 2.60 Å, where Zr had 8 O at 2.07 to 2.40 Å. At a charge of −2, with one unpaired electron and 49% of the atoms' spin on one Ag, it has 6 O at 2.15 to 2.61 Å, where Zr had 8 O at 2.07 to 2.40 Å (of which 2 O are now 2.70 Å away). At a charge of −1, it has 5 O at 2.01 to 2.58 Å, where Zr had 8 O at 2.07 to 2.40 Å (of which 3 O are now 2.47 to 2.92 Å away), and lies 0.3 Å off the site. At a charge of +1, it has 5 O at 1.94 to 2.51 Å, where Zr had 8 O at 2.07 to 2.40 Å (of which 3 O are now 2.51 to 2.83 Å away), and lies 0.3 Å off the site, and one O atom has moved 1.4 Å off its site, and two O have formed a bond of 1.45 Å.", "At a charge of −2 the defect can capture an electron from the conduction-band bottom, which frees 3.07 eV. Of that relaxation, 0.38 eV is the correction for the cell's size, mostly for the ions' polarisation beyond it. The motion and its forces are only those within the cell. By the forces that set off that motion, the phonons' mean energy is 53 meV, and so the Huang–Rhys factor is 21. That makes the band 0.58 eV wide at half its height in the cold, and 0.66 eV at 300 K. The two states' parabolas cross 0.81 eV up, which is the classical barrier to capture without light. Any error in HSE06's gap passes into these energies. Stiff modes rule the phonons' mean energy, so the Huang–Rhys factor is a lower bound. This isn't the light of a transition within Ag's own d or f shells, which wasn't calculated. In our tests of an earlier version of this method in GaN, emission peaks were 0.15 to 0.9 eV too low, or 4 to 26% of its gap.", "Where Ag has a partly filled d or f shell, its levels are less sure, since r²SCAN misplaces such a shell. The spin isn't settled, since in the first supercell, with two unpaired electrons the charge of −1 lies only about 0.10 eV higher than with none. The search stops at a charge of +1, though the defect may have more electrons to lose. So a level may be missing, and the formation energy too high where the Fermi level is low.", "O₂ is taken as no richer than at 1000 K and 1 bar, and all else is at 0 K. With the Fermi level less than 2.21 eV below the conduction-band bottom its energy is below zero, so it would form until it had pushed the Fermi level back.", "HSE06 often makes so wide a gap too narrow, by a few tenths of an eV or, in the widest, by over 2 eV, so levels may lie further from one edge or both than is given, and one just inside the true gap may be missed. The edges' error also passes into the formation energies of charged states, and of those with a shallow or localised carrier.", "The chemical potentials rest on energies at 0 K in r²SCAN, by our DFT code, of the elements, the host and any competing phases, each relaxed within its symmetry and searched for lower magnetic states in small cells. Those phases were picked from lists of known and predicted crystals by earlier calculations and learned potentials' estimates, so one may have been missed. Unmeasured cells that seem to be only the host with a little of the guest weren't counted."], "on HSE06": ["Our DFT code then relaxed the perfect cell and eight of the defect's structures in HSE06, on the same lattice. The perfect cell's atoms moved by up to 0.02 Å, which gained 0.02 eV, and the defect's structures were given the same moves beforehand. The valence-band top and the gap of 5.71 eV are HSE06's by our DFT code for the crystal's own cell, whose atoms were relaxed likewise, but on a k-mesh and with its symmetry kept. That hardly changed the gap.", "At each structure's end our DFT code searched for a lower electronic state, with the net spin free. The atoms were held in that search, so it can miss a state that is lower only once they have moved. For the states that count it found none more than 0.03 eV lower.", "At a charge of +1 the defect was also relaxed from the structure and spin that it has in DD-RSH-CAM, which gave the state that counts, whose gain on relaxing is from there.", "With r²SCAN, VASP also relaxed the states that are stable or nearly so in a larger supercell, of 144 atoms whose images lie 12.7 Å apart, and corrected them likewise. That changed their energies by −0.01 eV at +1, 0.00 eV at 0, +0.04 eV at −1, +0.01 eV at −2 and +0.11 eV at −3. HSE06 wasn't run in that cell, and its energies at those charges are given the same changes. A still larger cell might move a level by up to as much again, either way. Any other charge takes the change of the nearest one that was repeated.", "As the Fermi level rises through the gap, the defect's charge goes from +1 to −2, then −3. (+1/−2) lies 1.78 eV above the valence-band top and 3.93 eV below the conduction-band bottom. It takes more than one electron at once (negative U), and there the charge 0 lies 0.63 eV higher and −1 lies 0.04 eV higher. (−2/−3) lies 2.38 eV above the valence-band top and 3.33 eV below the conduction-band bottom.", "Counting from the valence-band top, the study from r²SCAN's energies, in the same gap, has (+1/−1) at 1.63 eV; (−1/−2) at 2.00 eV; (−2/−3) at 2.64 eV.", "At a charge of −3, it has 8 O at 2.35 to 2.60 Å, where Zr had 8 O at 2.07 to 2.41 Å. At a charge of −2, with one unpaired electron and 52% of the atoms' spin on one Ag, it has 6 O at 2.14 to 2.60 Å, where Zr had 8 O at 2.07 to 2.41 Å (of which 2 O are now 2.71 Å away).", "The defect's own relaxation in HSE06 gained 0.02 eV at +1, 0.04 eV at 0, 0.02 eV at −1, 0.01 eV at −2 and 0.03 eV at −3.", "At a charge of −2 the defect can capture an electron from the conduction-band bottom, which frees 3.33 eV. The atoms then move, by 3.6 amu^½ Å in mass-weighted distance, and give 1.25 eV to phonons, so the emission peaks at 2.08 eV. Of that relaxation, 0.36 eV is the correction for the cell's size, mostly for the ions' polarisation beyond it. The motion and its forces are only those within the cell. By the forces that set off that motion, the phonons' mean energy is 55 meV, and so the Huang–Rhys factor is 23. That makes the band 0.62 eV wide at half its height in the cold, and 0.70 eV at 300 K. The two states' parabolas cross 0.86 eV up, which is the classical barrier to capture without light. Any error in HSE06's gap passes into these energies. Stiff modes rule the phonons' mean energy, so the Huang–Rhys factor is a lower bound. This isn't the light of a transition within Ag's own d or f shells, which wasn't calculated. This hybrid's light, as it's calculated here, wasn't checked against measurement.", "Where Ag has a partly filled d or f shell, its levels are less sure, since its starting structures and spins come from semilocal functionals, and a hybrid too can misplace such a shell. The search stops at a charge of +1, though the defect may have more electrons to lose. So a level may be missing where the Fermi level is low.", "HSE06 often makes so wide a gap too narrow, by a few tenths of an eV or, in the widest, by over 2 eV, so levels may lie further from one edge or both than is given, and one just inside the true gap may be missed."], "on DD-RSH-CAM": ["Our DFT code then relaxed the perfect cell and eight of the defect's structures in DD-RSH-CAM, on the same lattice. The perfect cell's atoms moved by up to 0.03 Å, which gained 0.08 eV, and the defect's structures were given the same moves beforehand. The valence-band top and the gap of 6.64 eV are DD-RSH-CAM's by our DFT code for the crystal's own cell, whose atoms were relaxed likewise, but on a k-mesh and with its symmetry kept. That widened the gap by 0.03 eV. DD-RSH-CAM's share of exact exchange falls from 100% at short range to 20% at long range, which is the inverse of the crystal's electronic permittivity, and is half way between at 0.3 Å. Where a band edge is made of d levels whose shell isn't full, DD-RSH-CAM's gap can be far too wide: by 1 to 3 eV in the monoxides from MnO to NiO (Liu et al., 2020, J. Phys.: Condens. Matter 32, 015502). In our tests it is 0.7 eV too wide in TiO₂, whose shell is empty, and in LiCoO₂, whose cobalt has no moment, it is 6.5 eV where HSE06 gives 4.2.", "At each structure's end our DFT code searched for a lower electronic state, with the net spin free. The atoms were held in that search, so it can miss a state that is lower only once they have moved. For the states that count it found none more than 0.03 eV lower.", "At a charge of +1 the defect was also relaxed from the structure and spin that it has in HSE06, which gave no clearly lower state that it holds tightly.", "With r²SCAN, VASP also relaxed the states that are stable or nearly so in a larger supercell, of 144 atoms whose images lie 12.7 Å apart, and corrected them likewise. That changed their energies by −0.01 eV at +1, 0.00 eV at 0, +0.04 eV at −1, +0.01 eV at −2 and +0.11 eV at −3. DD-RSH-CAM wasn't run in that cell, and its energies at those charges are given the same changes. A still larger cell might move a level by up to as much again, either way. Any other charge takes the change of the nearest one that was repeated.", "As the Fermi level rises through the gap, the defect's charge goes from +1 to −2, then −3. (+1/−2) lies 2.28 eV above the valence-band top and 4.35 eV below the conduction-band bottom. It takes more than one electron at once (negative U), and there the charge 0 lies 0.74 eV higher and −1 lies 0.28 eV higher. (−2/−3) lies 2.72 eV above the valence-band top and 3.92 eV below the conduction-band bottom.", "Counting from the valence-band top, the study from r²SCAN's energies, in HSE06's gap of 5.7 eV, has (+1/−1) at 1.63 eV; (−1/−2) at 2.00 eV; (−2/−3) at 2.64 eV. That puts (+1/−1) 4.08 eV, (−1/−2) 3.71 eV and (−2/−3) 3.07 eV below HSE06's conduction-band bottom.", "At a charge of −3, it has 8 O at 2.37 to 2.59 Å, where Zr had 8 O at 2.06 to 2.42 Å. At a charge of −2, with one unpaired electron and 56% of the atoms' spin on one Ag, it has 6 O at 2.13 to 2.57 Å, where Zr had 8 O at 2.06 to 2.42 Å (of which 2 O are now 2.71 Å away).", "The defect's own relaxation in DD-RSH-CAM gained 0.18 eV at +1, 0.33 eV at 0, 0.06 eV at −1, 0.03 eV at −2 and 0.08 eV at −3.", "At a charge of −2 the defect can capture an electron from the conduction-band bottom, which frees 3.92 eV. The atoms then move, by 3.8 amu^½ Å in mass-weighted distance, and give 1.45 eV to phonons, so the emission peaks at 2.47 eV. Of that relaxation, 0.42 eV is the correction for the cell's size, mostly for the ions' polarisation beyond it. The motion and its forces are only those within the cell. By the forces that set off that motion, the phonons' mean energy is 57 meV, and so the Huang–Rhys factor is 26. That makes the band 0.68 eV wide at half its height in the cold, and 0.76 eV at 300 K. The two states' parabolas cross 1.1 eV up, which is the classical barrier to capture without light. Any error in DD-RSH-CAM's gap passes into these energies. Stiff modes rule the phonons' mean energy, so the Huang–Rhys factor is a lower bound. This isn't the light of a transition within Ag's own d or f shells, which wasn't calculated. This hybrid's light, as it's calculated here, wasn't checked against measurement.", "Where Ag has a partly filled d or f shell, its levels are less sure, since its starting structures and spins come from semilocal functionals, and a hybrid too can misplace such a shell. The search stops at a charge of +1, though the defect may have more electrons to lose. So a level may be missing where the Fermi level is low."]}, "run_times": ["HSE06 single point, with a search for lower states, in our DFT code, 2 runs (60 atoms): 140 to 186 s each on 8 vCPUs (AMD EPYC).", "HSE06 relaxation, with a search for lower states, in our DFT code, 9 runs (60 atoms): 112 to 1,385 s each on 8 vCPUs (AMD EPYC, Intel Xeon).", "HSE06 band edges of the host in our DFT code (6 atoms): 7 s on 16 vCPUs (AMD EPYC).", "HSE06 relaxation of the host's own cell in our DFT code (6 atoms): 18 s on 8 vCPUs (AMD EPYC).", "HSE06 band edges of the host in our DFT code (6 atoms): 16 s on 8 vCPUs (AMD EPYC).", "DD-RSH-CAM single point, with a search for lower states, in our DFT code, 2 runs (60 atoms): 276 to 286 s each on 8 vCPUs (AMD EPYC, Intel Xeon).", "DD-RSH-CAM relaxation, with a search for lower states, in our DFT code, 10 runs (60 atoms): 160 to 2,567 s each on 8 vCPUs (AMD EPYC, Intel Xeon).", "DD-RSH-CAM band edges of the host in our DFT code (6 atoms): 8 s on 16 vCPUs (AMD EPYC).", "DD-RSH-CAM relaxation of the host's own cell in our DFT code (6 atoms): 31 s on 8 vCPUs (Intel Xeon).", "DD-RSH-CAM band edges of the host in our DFT code (6 atoms): 13 s on 8 vCPUs (AMD EPYC).", "HSE06 single point of a reference in our DFT code, 2 runs (1 to 2 atoms): 16 to 41 s each on 8 vCPUs (AMD EPYC).", "r²SCAN single point, with a search for lower states, in our DFT code, 5 runs (60 atoms): 42 to 160 s each on 8 vCPUs (AMD EPYC, Intel Xeon).", "r²SCAN single point of a reference in our DFT code, 2 runs (1 to 2 atoms): 4 to 8 s each on 8 vCPUs (AMD EPYC).", "G₀W₀ of the host in our DFT code (6 atoms): 6 s on 16 vCPUs (AMD EPYC).", "G₀W₀ of a doped supercell in our DFT code, 3 runs (60 atoms): 34 to 142 s each on 16 vCPUs (Intel Xeon)."]}